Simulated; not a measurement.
{"formula": "Zn2Ti3O8", "space_group": "C2/m", "property": "vacancy", "of": {"defect": "Ti vacancy", "site": ["Ti", "4h", 0, 0.2661, 0.5], "charge": 0}, "method": {"name": "r²SCAN supercell, relaxed in a fixed cell", "program": "dft", "known_error": "In 25 pure metals the vacancy's energy was 0.3 eV from the measured one on average and up to 1.1 eV off, and five vacancies other than O's in compounds with a gap were 0.2 to 1.1 eV too low; no alloy or metallic compound was checked, and of magnetic compounds only two oxides, whose O vacancies were 0.3 and 0.9 eV too high."}, "notes": ["It is in a supercell of 78 atoms that repeats every 10.1 Å.", "In the compound the chemical potential of Ti is at most its element's, and wherever it is lower, the vacancy costs less by as much.", "Only the neutral defect was calculated, though in a crystal with a gap a charged one may cost less.", "An element's sites are numbered in the order in which the structure lists them.", "The remaining notes are on the crystal's structure and ground state.", "The gap in r²SCAN is typically 20 to 30% too narrow, by our tests."], "caution": "Some of these results are doubtful; see the notes after them.", "values": {"formation_energy_with_its_atom_put_in_its_element_eV": 12.25, "the_same_with_no_atom_moved_eV": 16.29, "element_as": "ω-Ti (space group P6/mmm, lower in r²SCAN than its usual form)", "change_of_net_moment_muB": 2.0}, "structure": {"cell": {"a": 10.193, "b": 5.997, "c": 5.074, "beta": 111.5}, "sites": [["Zn", "4i", 0.3157, 0, 0.846], ["Ti", "2a", 0, 0, 0], ["Ti", "4h", 0, 0.2661, 0.5], ["O", "4i", 0.1112, 0, 0.7495], ["O", "4i", 0.3898, 0, 0.2744], ["O", "8j", 0.1062, 0.2319, 0.2573]], "relaxed_in": "r²SCAN", "starting_structure": "a calculated one from the Alexandria database"}, "ground_state": {"method": "r²SCAN", "program": "dft", "energy_above_hull_meV_per_atom": 47, "magnetic_order": "none"}, "notes_on_the_results": {"notes": ["Those differ slightly, which adds to the error of any difference between the runs, and can by itself fail a check.", "Of the sites that DFT relaxed, the cheapest is Ti2.", "Relaxing moves the nearest atoms: 6 O by between 0.83 Å inwards and 0.38 Å outwards. That counts only the distance from the site, and the whole move is up to 1.38 Å. The distances that shorten by 0.4 Å or more, to under 3.6 Å, are 1 O–O from 2.76 to 1.21 Å, 3 O–Zn from 3.27 to 2.16 Å, 1 Ti–Zn from 4.32 to 3.23 Å, 1 O–Ti from 3.57 to 2.76 Å, 1 Zn–Zn from 3.84 to 3.19 Å, 2 Zn–Zn from 4.43 to 3.55 Å and 5 more, which may include new bonds. One further Zn atom moves by 1.3 Å.", "The crystal's gap in r²SCAN is 2.72 eV, and the vacancy leaves 1.0 empty states in it, about 1.4 eV above the valence band, and 1.0 empty states in it, about 1.7 eV above the valence band.", "Relaxed again without the vacancy, the supercell stays 0.12 eV above the undistorted crystal, so the vacancy is set against the undistorted one, with only 0.05 eV taken off for that. A learned potential (PET-OMat) gave DFT its first guesses. It also pushed the atoms around this vacancy to look for other minima, and the lowest that it reached in that way led DFT to a higher form. 17 further starting structures for DFT had a new bond or two between the vacancy's anions, or one anion moved into the empty site. One of the first kind gave the lowest form. Also relaxed: Ti2 from a pushed guess, 0.33 eV higher (its largest move is O's 1.60 Å and its shortest new contact is O–O at 1.37 Å); Ti2 from a starting structure with an anion in the empty site, 0.55 eV higher (its largest move is O's 1.60 Å, its shortest new contact is O–O at 1.40 Å and its highest filled level lies about 0.3 eV above the valence band); Ti2 from a starting structure with an anion in the empty site, 0.90 eV higher (its largest move is O's 1.32 Å, its shortest new contact is O–O at 1.43 Å and its highest filled level lies about 0.5 eV above the valence band); Ti1 from the undistorted crystal, 0.92 eV higher; Ti1 from a starting structure with bonded anions, 0.95 eV higher; Ti1 from a pushed guess, 0.99 eV higher; Ti2 from a starting structure with bonded anions, 1.27 eV higher; Ti1 from a starting structure with bonded anions, 1.70 eV higher; Ti1 from a starting structure with an anion in the empty site, 1.77 eV higher; Ti2 from a starting structure with bonded anions, 2.03 eV higher; Ti2 from a starting structure with an anion in the empty site, 2.24 eV higher; Ti1 from a starting structure with bonded anions, 2.38 eV higher; and 7 more.", "The remaining notes are on the crystal's structure and ground state.", "The crystal lies 47 meV per atom above another structure of this formula, one from the Materials Project in space group P4_332."]}, "run_times": {"this_property": ["The learned potential PET-OMat, relaxations of a supercell with a vacancy (77 atoms, 2 defect positions): 98 s on 16 vCPUs (Intel Xeon).", "r²SCAN relaxation in a fixed cell, 29 runs (8 k-points): from 35 s (77 atoms, 7 steps) to 4.5 min (77 atoms, spin-polarised, 21 steps) on 16 vCPUs, summing to 44 min.", "r²SCAN single point, 56 runs: from 16 s to 3.0 min (both of those: 77 atoms, 8 k-points, spin-polarised) on 16 vCPUs, summing to 46 min.", "r²SCAN single point, 2 runs (13 atoms): 8 s (48 k-points) and 16 s (162 k-points) on 4 vCPUs (Intel Xeon).", "r²SCAN single point, 4 runs (77 atoms, 8 k-points, spin-polarised): 2.4 to 18 min each on 16 vCPUs (Intel Xeon), summing to 27 min.", "Together these used 32 vCPU-hours.", "Its runs, timed or not, include those on the perfect crystal, but not any shared ones behind its element's energy."]}}